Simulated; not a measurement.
{"formula": "K2CrOF5", "space_group": "Cmcm", "property": "phonon spectrum", "method": {"name": "harmonic phonons by finite displacements in r²SCAN+U", "program": "The DFT code for the forces and phonopy 4.13 for the interpolation, with our own scripts for the force constants and sums", "known_error": "In our tests of r²SCAN on magnetic insulators, mostly with a U, the highest optical frequency at Γ, without any longitudinal shift, was typically 1% from the measured one and at worst 35% (17 crystals), and the entropy, which lacks the spins' part, up to 22% too low (4)."}, "notes": ["The force constants are from frozen waves at 6 distinct wavevectors, on a superlattice that is at least 11 Å across.", "The LO–TO splitting is from Born charges and ε∞ found by perturbation theory with PBEsol+U, on the crystal as relaxed in PBEsol+U, with a U of 2.8 eV on Cr, so the longitudinal modes and the highest frequency are less sure than the rest.", "The optical frequencies at Γ are without the shift of the longitudinal modes.", "The sums over the modes are given whether or not the crystal survives to each temperature, and leave out anharmonicity, thermal expansion and the spins' part.", "An instability between the calculated wavevectors could be missed, as could a weak one to a uniform strain.", "The Debye temperature is that of a Debye spectrum with the same mean frequency, and can lie far from the usual one, which rests on the sound waves.", "The dispersion's lines are in the reciprocal axes of the conventional cell, and run from Γ up to the wave that doubles the primitive cell. A point with * is interpolated, which is least sure for the lowest branches, and can make a real mode imaginary. At ζ = 0 the longitudinal modes have their shift for that direction.", "Wavevectors q are in the reciprocal axes of the conventional cell.", "The remaining notes are on the crystal's structure and ground state.", "In our tests on five chlorides and bromides, the gap in r²SCAN with a U was up to 1.5 eV too narrow. We have tested no fluoride, whose gap may be several eV too narrow.", "r²SCAN+U can choose the wrong magnetic order, or give one to a crystal that really has none."], "caution": "The crystal's structure or ground state is in some doubt; see the notes after the results.", "values": {"has_imaginary_modes": false, "highest_frequency_cm-1": 1019, "optical_frequencies_at_gamma_cm-1": [49, 56, 59, 65, 67, 73, 81, 85, 100, 104, 105, 112, 120, 122, 126, 126, 128, 131, 133, 133, 156, 167, 172, 180, 193, 224, 226, 281, 288, 325, 326, 326, 328, 328, 339, 340, 341, 348, 353, 398, 401, 481, 501, 574, 578, 582, 582, 582, 613, 996, 997], "highest_longitudinal_frequency_at_gamma_cm-1": 1019, "frequencies_at_zone_boundary_cm-1": {"q = (0, 0, 1/2)": [39, 39, 41, 41, 56, 56, 69, 69, 74, 74, 84, 84, 110, 110, 115, 115, 115, 115, 130, 130, 132, 132, 163, 163, 170, 170, 190, 190, 225, 225, 284, 284, 324, 324, 328, 328, 337, 337, 344, 344, 352, 352, 399, 399, 489, 489, 576, 576, 581, 581, 636, 636, 997, 997], "q = (1/2, 1/2, 1/2)": [39, 39, 44, 44, 64, 64, 70, 70, 84, 84, 99, 99, 111, 111, 117, 117, 126, 126, 126, 126, 130, 130, 144, 144, 174, 174, 189, 189, 228, 228, 289, 289, 325, 325, 328, 328, 336, 336, 345, 345, 351, 351, 404, 404, 488, 488, 572, 572, 578, 578, 622, 622, 1003, 1003], "q = (1/2, 1/2, 0)": [40, 50, 51, 56, 63, 64, 73, 74, 75, 76, 85, 99, 104, 108, 115, 118, 121, 122, 126, 126, 132, 132, 145, 162, 174, 177, 186, 190, 227, 229, 287, 287, 325, 327, 327, 333, 337, 337, 340, 344, 348, 353, 400, 412, 488, 489, 576, 577, 590, 596, 601, 606, 1002, 1006], "q = (1, 0, 1/2)": [46, 46, 64, 64, 67, 67, 74, 74, 91, 91, 94, 94, 99, 99, 109, 109, 118, 118, 129, 129, 135, 135, 153, 153, 182, 182, 192, 192, 230, 230, 289, 289, 328, 328, 330, 330, 336, 336, 339, 339, 352, 352, 410, 410, 488, 488, 581, 581, 595, 595, 600, 600, 1001, 1001], "q = (1, 0, 0)": [50, 51, 53, 58, 59, 62, 78, 79, 82, 83, 88, 97, 98, 105, 107, 115, 119, 120, 128, 134, 135, 135, 154, 157, 178, 185, 185, 198, 228, 231, 281, 301, 326, 326, 329, 331, 334, 335, 342, 343, 344, 356, 405, 416, 481, 502, 584, 585, 585, 586, 594, 607, 999, 1003]}, "dispersion_cm-1": {"(ζ, 0, 0)": {"ζ = 0": [0, 0, 0, 49, 57, 59, 65, 67, 73, 81, 85, 100, 104, 105, 112, 120, 122, 126, 128, 131, 133, 133, 156, 158, 172, 180, 185, 193, 224, 226, 281, 288, 325, 326, 326, 328, 339, 340, 340, 341, 349, 353, 398, 401, 481, 501, 578, 582, 582, 582, 613, 640, 996, 997], "ζ = 1/2*": [31, 39, 54, 59, 61, 63, 67, 73, 78, 82, 86, 94, 99, 106, 107, 112, 122, 128, 128, 129, 132, 139, 153, 157, 180, 181, 183, 195, 226, 229, 284, 290, 326, 327, 327, 329, 336, 339, 341, 342, 347, 354, 401, 407, 489, 491, 580, 583, 585, 589, 603, 623, 998, 1000], "ζ = 1": [50, 51, 53, 58, 59, 62, 78, 79, 82, 83, 88, 97, 98, 105, 107, 115, 119, 120, 128, 134, 135, 135, 154, 157, 178, 185, 185, 198, 228, 231, 281, 301, 326, 326, 329, 331, 334, 335, 342, 343, 344, 356, 405, 416, 481, 502, 584, 585, 585, 586, 594, 607, 999, 1003]}, "(0, ζ, 0)": {"ζ = 0": [0, 0, 0, 49, 56, 59, 65, 67, 73, 81, 85, 100, 104, 105, 112, 120, 122, 126, 128, 131, 133, 133, 153, 167, 169, 172, 180, 193, 224, 226, 281, 288, 326, 326, 328, 328, 339, 340, 341, 345, 348, 353, 398, 419, 481, 503, 574, 578, 582, 582, 592, 613, 997, 1018], "ζ = 1/2*": [36, 45, 53, 61, 64, 64, 67, 70, 74, 84, 86, 99, 103, 104, 107, 115, 121, 123, 125, 130, 137, 137, 145, 162, 173, 177, 186, 191, 226, 228, 281, 294, 326, 326, 329, 331, 335, 338, 340, 346, 347, 354, 400, 419, 481, 500, 579, 582, 587, 591, 592, 599, 1000, 1011], "ζ = 1": [50, 51, 53, 58, 59, 62, 78, 79, 82, 83, 88, 97, 98, 105, 107, 115, 119, 120, 128, 134, 135, 135, 154, 157, 178, 185, 185, 198, 228, 231, 281, 301, 326, 326, 329, 331, 334, 335, 342, 343, 344, 356, 405, 416, 481, 502, 584, 585, 585, 586, 594, 607, 999, 1003]}, "(0, 0, ζ)": {"ζ = 0": [0, 0, 0, 49, 56, 59, 65, 67, 73, 81, 85, 100, 104, 105, 116, 120, 122, 126, 126, 128, 131, 133, 156, 167, 168, 172, 188, 193, 224, 226, 281, 288, 325, 326, 328, 328, 331, 339, 341, 348, 350, 353, 398, 401, 481, 501, 574, 578, 582, 582, 613, 648, 996, 997], "ζ = 1/4*": [20, 22, 37, 48, 56, 58, 64, 64, 71, 82, 88, 96, 103, 107, 114, 117, 119, 122, 128, 130, 131, 132, 159, 167, 168, 172, 189, 192, 224, 226, 282, 287, 325, 325, 328, 328, 333, 339, 342, 347, 351, 352, 398, 400, 483, 497, 575, 578, 582, 582, 621, 645, 997, 997], "ζ = 1/2": [39, 39, 41, 41, 56, 56, 69, 69, 74, 74, 84, 84, 110, 110, 115, 115, 115, 115, 130, 130, 132, 132, 163, 163, 170, 170, 190, 190, 225, 225, 284, 284, 324, 324, 328, 328, 337, 337, 344, 344, 352, 352, 399, 399, 489, 489, 576, 576, 581, 581, 636, 636, 997, 997]}}, "density_of_states": {"bin_width_cm-1": 100, "percent_of_modes": [22, 30, 7, 19, 7, 8, 3, 0, 0, 1, 3]}, "mean_frequency_cm-1": 274, "mean_frequency_by_element_cm-1": {"K": 116, "Cr": 377, "O": 410, "F": 289}, "debye_temperature_of_the_mean_frequency_K": 525, "widest_gap_cm-1": 349, "branch_groups": [{"branches": 28, "range_cm-1": [0, 198], "kinetic_energy_percent": {"K": 42, "F": 40}}, {"branches": 2, "range_cm-1": [224, 231], "kinetic_energy_percent": {"F": 98}}, {"branches": 2, "range_cm-1": [281, 301], "kinetic_energy_percent": {"F": 99}}, {"branches": 10, "range_cm-1": [324, 356], "kinetic_energy_percent": {"F": 67, "O": 18, "Cr": 15}}, {"branches": 2, "range_cm-1": [398, 420], "kinetic_energy_percent": {"F": 96}}, {"branches": 2, "range_cm-1": [481, 503], "kinetic_energy_percent": {"F": 100}}, {"branches": 6, "range_cm-1": [572, 648], "kinetic_energy_percent": {"F": 68, "Cr": 30}}, {"branches": 2, "range_cm-1": [997, 1019], "kinetic_energy_percent": {"O": 75, "Cr": 24}}], "zero_point_energy_meV_per_atom": 50.9, "vibrational_free_energy_meV_per_atom": {"50 K": 50, "100 K": 47, "200 K": 30, "298 K": 5, "600 K": -111, "1000 K": -322}, "vibrational_entropy_J_per_K_mol_atoms": {"50 K": 3.8, "100 K": 10.3, "200 K": 20.8, "298 K": 28.6, "600 K": 44.3, "1000 K": 56.6}, "isochoric_heat_capacity_J_per_K_mol_atoms": {"50 K": 6.5, "100 K": 12.1, "200 K": 18.1, "298 K": 20.9, "600 K": 23.6, "1000 K": 24.4}, "isochoric_specific_heat_at_298_K_J_per_g_K": 0.778, "mean_on_site_force_constant_N_per_m": {"K": 35, "Cr": 677, "O": 281, "F": 127}, "rms_displacement_along_one_axis_at_298_K_Å": {"K": 0.156, "Cr": 0.131, "O": 0.191, "F": 0.172}, "rms_displacement_along_one_axis_at_0_K_Å": {"K": 0.066, "Cr": 0.048, "O": 0.081, "F": 0.074}, "rms_displacement_by_axis_at_298_K_Å": {"K": {"a": 0.159, "b": 0.158, "c": 0.15}, "Cr": {"a": 0.135, "b": 0.133, "c": 0.125}, "O": {"a": 0.233, "b": 0.133, "c": 0.195}, "F": {"a": 0.174, "b": 0.18, "c": 0.162}}}, "structure": {"cell": {"a": 8.482, "b": 7.763, "c": 8.202}, "sites": [["K", "8e", 0.217, 0, 0], ["Cr", "4c", 0, 0.2928, 0.25], ["O", "4c", 0, 0.4945, 0.25], ["F", "4c", 0, 0.0427, 0.25], ["F", "8f", 0, 0.2665, 0.0269], ["F", "8g", 0.2161, 0.265, 0.25]], "relaxed_in": "r²SCAN+U (U = 1 eV on Cr)", "starting_structure": "a calculated one from the Materials Project"}, "ground_state": {"method": "r²SCAN+U", "program": "dft", "energy_above_hull_meV_per_atom": 52, "magnetic_order": "antiferromagnetic", "kind_of_order_is_decided_in_this_method": false}, "notes_on_the_results": {"notes": ["The zone's boundary is listed only where a wave doubles the cell. The softest mode there has 37% of its kinetic energy on F, 24% on Cr, 23% on K and 16% on O, and moves the atoms mostly along a. O moves furthest.", "The forces are those of its calculated antiferromagnetic order at 0 K.", "The remaining notes are on the crystal's structure and ground state.", "The crystal's relaxation began in space group C2/c with 18 atoms in the primitive cell, and ended within 0.03 Å of the higher symmetry of space group Cmcm.", "The magnetic order is undecided, since the lowest states are too close to rank with confidence.", "The gap depends on the order: in r²SCAN+U and on the same k-points, another state, with a net moment of 1.0 μB per formula unit, has a gap that is 0.18 eV narrower."]}, "run_times": {"this_property": ["r²SCAN+U single point, 74 runs (spin-polarised): from 27 s (18 atoms, 128 k-points) to 2.1 min (36 atoms, 64 k-points) on 16 vCPUs, summing to 82 min.", "PBEsol+U single point, 5 runs (18 atoms, spin-polarised): from 14 s (32 k-points, light settings) to 69 s (150 k-points) on 4 vCPUs, summing to 2.3 min.", "PBEsol+U search for the lowest filling of the orbitals, 2 runs (18 atoms, 8 k-points, spin-polarised, light settings): 11 to 22 s each on 4 vCPUs.", "PBEsol+U relaxation (18 atoms, 32 k-points, spin-polarised, 6 steps): 45 s on 4 vCPUs (Intel Xeon).", "PBEsol+U single point with band energies (18 atoms, 150 k-points, bands at 53 k-points, spin-polarised): 26 s on 16 vCPUs (AMD EPYC).", "PBEsol+U single point with band energies (18 atoms, 150 k-points, bands at 4 k-points, spin-polarised): 55 s on 4 vCPUs (Intel Xeon).", "PBEsol+U DFPT permittivity and Born charges with their ground state (18 atoms, 72 k-points, further k-points of its own for the field's response, spin-polarised): 40 s on 16 vCPUs (AMD EPYC).", "phonopy, phonon spectrum and thermal properties from given force constants (18 atoms): 4 s on 4 vCPUs (AMD EPYC).", "phonopy, phonon density of states from given force constants (18 atoms): 2 s on 4 vCPUs (AMD EPYC).", "phonopy, phonon dispersion from given force constants (18 atoms): 2 s on 4 vCPUs (AMD EPYC).", "Together these used 22 vCPU-hours."]}}